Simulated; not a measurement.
{"formula": "PdPt4Zn5", "space_group": "P4/mmm", "property": "electric field gradients and quadrupole couplings", "method": {"name": "r²SCAN", "program": "our DFT code", "known_error": "These runs use's own PAW data, which differ from the ground state's."}, "notes": ["The gradients are for atoms at rest. Vzz is the tensor's principal value of largest size. A coupling is the size of eQVzz/h, for the isotope's tabulated quadrupole moment Q (Stone, IAEA, INDC(NDS)-0833, 2021). A site's number counts its element's sites in the structure's order.", "Spin–orbit coupling is left out, which can move the gradients at and beside Pt. In our tests it moved some heavy elements' by next to nothing, and Bi's in Bi₂Se₃ by over half."], "caution": "Some of these results are doubtful; see the notes after them.", "structure": {"cell": {"a": 2.86, "c": 17.228}, "sites": [["Pd", "1a", 0, 0, 0], ["Pt", "2g", 0, 0, 0.1981], ["Pt", "2g", 0, 0, 0.3994], ["Zn", "1d", 0.5, 0.5, 0.5], ["Zn", "2h", 0.5, 0.5, 0.0987], ["Zn", "2h", 0.5, 0.5, 0.2991]], "relaxed_in": "r²SCAN", "starting_structure": "a calculated one from the Alexandria database"}, "values": {"sites": {"Pd": {"Vzz_1e21_V_per_m2": 7.01, "asymmetry": 0.0, "isotope": "105Pd", "quadrupole_coupling_size_MHz": 112, "highest_NQR_line_MHz": 33.6}, "Pt1": {"Vzz_1e21_V_per_m2": 17.9, "asymmetry": 0.0, "Vzz_axis": "along c"}, "Pt2": {"Vzz_1e21_V_per_m2": 18.5, "asymmetry": 0.0, "Vzz_axis": "along c"}, "Zn1": {"Vzz_1e21_V_per_m2": -2.16, "asymmetry": 0.0, "isotope": "67Zn", "quadrupole_coupling_size_MHz": 6.36, "highest_NQR_line_MHz": 1.91}, "Zn2": {"Vzz_1e21_V_per_m2": -2.24, "asymmetry": 0.0, "isotope": "67Zn", "quadrupole_coupling_size_MHz": 6.6, "highest_NQR_line_MHz": 1.98}, "Zn3": {"Vzz_1e21_V_per_m2": -2.18, "asymmetry": 0.0, "isotope": "67Zn", "quadrupole_coupling_size_MHz": 6.42, "highest_NQR_line_MHz": 1.93}}}, "ground_state": {"method": "r²SCAN", "program": "our DFT code", "energy_above_hull_meV_per_atom": 3, "magnetic_order": "none"}, "notes_on_the_results": {"notes": ["By Löwdin's projections in our DFT code, Pt1's d orbitals hold 9.32 electrons, and dxy + dx²−y² − (dxz + dyz)/2 − dz² is −0.07, with z along the axis of Vzz; Pt2's d orbitals hold 9.32 electrons, and dxy + dx²−y² − (dxz + dyz)/2 − dz² is −0.06, with z along the axis of Vzz. These counts move charge from anions to cations, so they compare only between sites with like neighbours, and to about 0.03 electron. A positive imbalance makes Vzz more positive, but uneven p orbitals, which aren't counted, often outweigh it.", "The gradient at Pd, Pt1 and Pt2 is what is left of large parts that cancel. In our repeats of gradients over 0.3 × 10²¹ V/m² that passed our other checks, our DFT code's and VASP's sizes differed by over a quarter at 3 of 36 sites of Pd.", "At Pd, Zn1, Zn2 and Zn3, a coarser mesh of k-points may change the gradient by up to a quarter, or by 0.04 × 10²¹ V/m² where it is small.", "We haven't compared a gradient at Pt1 and Pt2 with measurement, so the known error doesn't cover it."]}, "run_times": {"this_property": ["Our DFT code, r²SCAN single point with electric field gradients (10 atoms, 2,904 k-points): 49 s on 4 vCPUs (Intel Xeon).", "Our DFT code, r²SCAN single point with electric field gradients on a coarser k-mesh as a check (10 atoms, 1,452 k-points): 59 s on 4 vCPUs (Intel Xeon).", "Our DFT code, r²SCAN single point (10 atoms, 576 k-points): 45 s on 4 vCPUs (AMD EPYC).", "Together these used 10 vCPU-minutes."]}}